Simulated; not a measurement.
{"formula": "Na3Mn2PaTe6", "space_group": "C2/m", "property": "electric field gradients and quadrupole couplings", "method": {"name": "r²SCAN+rVV10", "program": "dft", "known_error": "In our tests on 74 crystals, none a known magnet or with a U, 83 quadrupole couplings lay typically 10% from the measured ones, but small ones can be far off, and in four salts with nearly degenerate d orbitals Fe's Mössbauer splittings were mostly 1.6 to 3 times too large."}, "notes": ["The gradients are for atoms at rest. Vzz is the tensor's principal value of largest size. A coupling is the size of eQVzz/h, for the isotope's tabulated quadrupole moment Q (Stone, IAEA, INDC(NDS)-0833, 2021). A site's number counts its element's sites in the structure's order.", "Spin–orbit coupling is left out, which can move the gradients at and beside Pa and Te. In our tests it moved some heavy elements' by next to nothing, and Bi's in Bi₂Se₃ by over half.", "The gradients are those of the magnetic state, whose order, uneven filling of the orbitals or slight distortion can give a site a gradient or an asymmetry that the structure's symmetry forbids. Where it makes a site's atoms differ, the largest is given. An NQR line leaves out the hyperfine field of that order, which would split it.", "The remaining notes are on the crystal's structure and ground state.", "Few compounds of Pa have been made, so a missing competing phase is likelier than usual.", "Without a U, the gap in r²SCAN+rVV10 of a compound with moments on an open d shell can be several times too narrow.", "With spin–orbit coupling a gap in r²SCAN+rVV10 is usually too narrow, so it needn't be nearer the real one than the gap without.", "r²SCAN+rVV10 can choose the wrong magnetic order, or give one to a crystal that really has none."], "values": {"sites": {"Na1": {"Vzz_1e21_V_per_m2": -0.187, "asymmetry": 0.4, "Vzz_axis": "at 42° to its shortest bond (to Te)", "isotope": "23Na", "quadrupole_coupling_size_MHz": 0.471, "highest_NQR_line_MHz": 0.242}, "Na2": {"Vzz_1e21_V_per_m2": -0.184, "asymmetry": 0.14, "Vzz_axis": "at 49° to its shortest bond (to Te)", "isotope": "23Na", "quadrupole_coupling_size_MHz": 0.463, "highest_NQR_line_MHz": 0.232}, "Mn": {"Vzz_1e21_V_per_m2": 0.148, "asymmetry": 0.47, "isotope": "55Mn", "quadrupole_coupling_size_MHz": 1.18, "highest_NQR_line_MHz": 0.34}, "Pa": {"Vzz_1e21_V_per_m2": null}, "Te1": {"Vzz_1e21_V_per_m2": -8.53, "asymmetry": 0.31}, "Te2": {"Vzz_1e21_V_per_m2": -8.54, "asymmetry": 0.23}}}, "structure": {"cell": {"a": 7.346, "b": 12.708, "c": 7.816, "beta": 108.27}, "sites": [["Na", "2a", 0, 0, 0], ["Na", "4g", 0, 0.337, 0], ["Mn", "4h", 0, 0.1674, 0.5], ["Pa", "2d", 0, 0.5, 0.5], ["Te", "4i", 0.2329, 0, 0.7231], ["Te", "8j", 0.2452, 0.3295, 0.7253]], "relaxed_in": "r²SCAN+rVV10", "starting_structure": "a calculated one from the Alexandria database"}, "ground_state": {"method": "r²SCAN+rVV10", "program": "dft", "energy_above_hull_meV_per_atom": 8, "magnetic_order": "antiferromagnetic"}, "notes_on_the_results": {"notes": ["In 10²¹ V/m², Vzz comes out as +0.94 (asymmetry 0.72) at Pa. That isn't given as a value, since the f shell may be partly filled, and this calculation can't be relied on for which of its orbitals are filled."]}, "run_times": {"this_property": ["r²SCAN+rVV10 single point with electric field gradients (12 atoms, 5×5×5 k-mesh, spin-polarised): 25 s on 16 vCPUs (AMD EPYC)."]}}